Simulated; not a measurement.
{"formula": "BiMn2O5", "space_group": "Pbam", "property": "relaxed structure and ground state", "method": {"name": "MS2", "program": "VASP 6.6.1", "in_general": "The crystal is relaxed with density functional theory in VASP, a plane-wave PAW code, using MS2, a meta-GGA functional, with spin. DFT starts from a learned potential's guess (PET-MAD or PET-OMat) where that lies near the starting structure, and from the starting structure too where the guess goes far. A few collinear magnetic orders are tried wherever a moment survives, and the relaxation keeps the starting symmetry unless such an order lowers it. All this is at 0 K, for perfectly ordered crystals, without zero-point energy, spin–orbit coupling, a Hubbard U or long-range dispersion forces. VASP gives the energies, forces and stresses, and our own optimiser moves the atoms and the cell, with the stress corrected for the finite cutoff. In our tests, runs on one structure settled in states up to 0.17 eV per atom apart, and volumes were up to 8% too small.", "caveats": ["Spin–orbit coupling, which is left out, may narrow or close this gap. In our tests on 266 insulators with bismuth, pooled over methods from PBE and r²SCAN to hybrids and G₀W₀, it took 0.45 eV off the gap in the median, and up to 1.7."]}, "values": {"volume_Å3_per_atom": 11.46, "density_g_per_cm3": 7.23, "formation_energy_eV_per_atom": -1.797, "band_gap_eV": 1.22, "least_direct_gap_eV": 1.24, "magnetic_order": "antiferromagnetic", "net_spin_moment_μB_per_formula_unit": 0.0, "largest_atomic_spin_moment_μB": 3.07}, "structure": {"cell": {"a": 7.499, "b": 8.551, "c": 5.717}, "sites": [["Bi", "4g", 0.1541, 0.3324, 0], ["Mn", "4e", 0, 0, 0.2596], ["Mn", "4h", 0.0954, 0.6483, 0.5], ["O", "4f", 0, 0.5, 0.2846], ["O", "4g", 0.1557, 0.0544, 0], ["O", "4h", 0.1473, 0.0718, 0.5], ["O", "8i", 0.1097, 0.7991, 0.2538]], "relaxed_in": "MS2", "starting_structure": "a measured one from the Crystallography Open Database", "before_relaxation": {"space_group": "Pbam", "cell": {"a": 7.54, "b": 8.534, "c": 5.766}, "sites": [["Bi", "4g", 0.1597, 0.3357, 0], ["Mn", "4e", 0, 0, 0.262], ["Mn", "4h", 0.093, 0.646, 0.5], ["O", "4f", 0, 0.5, 0.281], ["O", "4g", 0.147, 0.075, 0], ["O", "4h", 0.147, 0.082, 0.5], ["O", "8i", 0.114, 0.824, 0.25]]}}, "measured": ["Measured at an unlisted temperature: a = 7.540 Å, b = 8.534 Å and c = 5.766 Å (Niizeki and Wachi, Zeitschrift für Kristallographie 127, 173, 1968; COD 9008146). The relaxed volume is 1.2% smaller. In the measured cell, the relaxed fractional coordinates put every atom within 0.22 Å of its measured place. One Mn atom's 5 nearest O in the measured crystal lie at a mean of 2.01 Å, and in the relaxed one the same atoms lie at a mean of 1.94 Å. Either the calculation or the measurement may be at fault, since published coordinates are often much less sure than the cell."], "notes_on_the_results": {"notes": ["Relaxed BiMn₂O₅: space group Pbam, 32 atoms in the primitive cell, 11.46 Å³ per atom, 7.23 g/cm³", "Neighbours: Bi has 8 O at 2.31 to 2.70 Å. Mn1 has 6 O (2 at 1.87, 2 at 1.91 and 2 at 1.94 Å) [MnO₆ octahedron, angles 81 to 97°]. Mn2 has 5 O (4 at 1.91 and 1 at 2.04 Å) [MnO₅ square pyramid]. O1 and O2 have 2 Mn at 1.91 to 1.94 Å (99 to 100° apart) and 2 Bi at 2.37 to 2.46 Å. O3 has 3 Mn (2 at 1.87 and 1 at 2.04 Å). O4 has 2 Mn at 1.91 Å (125° apart) and 2 Bi at 2.31 and 2.70 Å. The shortest Mn–Mn distance is 2.75 Å, Bi–Mn 3.31 Å and Bi–Bi 3.68 Å.", "DFT ends in this structure both from the starting structure and from a learned potential's guess.", "Formation energy: −1.797 eV per atom, from rhombohedral Bi (space group R-3m), antiferromagnetic distorted δ-Mn (space group I4/mmm, not its usual form) and O₂ molecules.", "Magnetism: antiferromagnetic, with no net moment. Spins are parallel out to 2.75 Å, and opposed in all of the Mn2–Mn2 pairs at 2.91 Å and in none of the Mn1–Mn1 pairs at 2.97 Å. The moments within atomic spheres, whose radii are about 0.4 of each atom's shortest bond and so grow with it, are Mn1 ±2.25; Mn2 ±3.07 and ±3.05; O2 ±0.03; O3 ±0.06; O4 ±0.05 and ±0.02 μB.", "This is the lowest state found from 28 collinear starts. On the structure relaxed from parallel spins, rougher runs with fewer k-points give the states these energies in meV per Mn, by the share of pairs that are opposed: this order (none of Mn1–Mn1 at 2.77 Å, all of Mn2–Mn2 at 2.92 Å, none of Mn1–Mn1 at 2.97 Å, half of Mn1–Mn2 at 3.37 Å and all at 3.61 Å), −54; none of Mn1–Mn1 at 2.77 Å, all of Mn2–Mn2 at 2.92 Å, all of Mn1–Mn1 at 2.97 Å, half of Mn1–Mn2 at 3.37 Å and all at 3.61 Å, −54; none of Mn1–Mn1 at 2.77 Å, none of Mn2–Mn2 at 2.92 Å, all of Mn1–Mn1 at 2.97 Å, all of Mn1–Mn2 at 3.37 Å and all at 3.61 Å, −51; all of Mn1–Mn1 at 2.77 Å, all of Mn2–Mn2 at 2.92 Å, none of Mn1–Mn1 at 2.97 Å, half of Mn1–Mn2 at 3.37 Å and half at 3.61 Å, −40; parallel, 0. With each relaxed and with the full k-points, this state lies 61 meV per Mn below parallel spins. The list leaves out further states, from −47 up.", "Band gap (MS2): 1.22 eV, indirect. The least direct gap is 1.24 eV. That is in the zone of the magnetic cell, which is twice as large as the crystal's primitive cell and folds its bands. Spin–orbit coupling, which is left out, may narrow or close this gap. In our tests on 266 insulators with bismuth, pooled over methods from PBE and r²SCAN to hybrids and G₀W₀, it took 0.45 eV off the gap in the median, and up to 1.7."]}, "run_times": {"this_calculation": ["The learned potential PET-OMat, first guess at the structure, which DFT may not use (32 atoms): 13 s on 4 vCPUs (AMD EPYC).", "VASP, MS2 single point, 2 runs (32 atoms, 16 k-points, spin-polarised, light settings): 26 to 27 min each on 4 vCPUs (AMD EPYC).", "VASP, MS2 single point, 35 runs (spin-polarised): from 7.1 min (32 atoms, 24 k-points, light settings) to 3.0 h (64 atoms, 30 k-points) on 16 vCPUs, summing to 17 h.", "The learned potential PET-OMat, finite-difference Hessian to precondition DFT's relaxation, 5 runs: from 13 s (32 atoms) to 19 s (64 atoms) on 4 vCPUs (AMD EPYC), summing to 75 s.", "VASP, MS2 relaxation, 4 runs (32 atoms, spin-polarised): from 26 min (24 k-points, 3 steps) to 86 min (16 k-points, 9 steps) on 16 vCPUs (AMD EPYC), summing to 3.2 h.", "VASP, MS2 relaxation (64 atoms, 8 k-points, spin-polarised, 4 steps): 1.8 h on 32 vCPUs (AMD EPYC).", "VASP, MS2 single point with band energies (64 atoms, 30 k-points, bands at 168 k-points, spin-polarised): 8.7 h on 32 vCPUs (AMD EPYC).", "Together these used 663 vCPU-hours."]}}